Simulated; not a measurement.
{"formula": "BaTh2NpN5", "space_group": "Immm", "property": "electric field gradients and quadrupole couplings", "method": {"name": "r²SCAN", "program": "dft", "known_error": "In our tests on 74 crystals, none a known magnet or with a U, 83 quadrupole couplings lay typically 10% from the measured ones, but small ones can be far off, and in four salts with nearly degenerate d orbitals Fe's Mössbauer splittings were mostly 1.6 to 3 times too large."}, "notes": ["The gradients are for atoms at rest. Vzz is the tensor's principal value of largest size. A coupling is the size of eQVzz/h, for the isotope's tabulated quadrupole moment Q (Stone, IAEA, INDC(NDS)-0833, 2021). A site's number counts its element's sites in the structure's order.", "Spin–orbit coupling is left out, which can move the gradients at and beside Th and Np. In our tests it moved some heavy elements' by next to nothing, and Bi's in Bi₂Se₃ by over half.", "We haven't compared a gradient at Th with measurement, so the known error doesn't cover it.", "The gradients are those of the magnetic state, whose order, uneven filling of the orbitals or slight distortion can give a site a gradient or an asymmetry that the structure's symmetry forbids. Where it makes a site's atoms differ, the largest is given. An NQR line leaves out the hyperfine field of that order, which would split it.", "The remaining notes are on the crystal's structure and ground state.", "A partly filled 5f shell has several states in r²SCAN, and a calculation can end in one that is up to 0.1 eV per atom above the lowest, with another gap and another ranking of the magnetic orders.", "The ground state's moments on neptunium are the spins alone, without the orbital moments that spin–orbit coupling brings. The real moments on neptunium, and their order, may be quite different, or they may vanish.", "r²SCAN puts the filled 5f levels of neptunium too high and the empty ones too low, so the real gap may be much wider than r²SCAN's.", "With spin–orbit coupling a gap in r²SCAN is usually too narrow, so it needn't be nearer the real one than the gap without.", "r²SCAN can choose the wrong magnetic order, or give one to a crystal that really has none."], "caution": "Some of these results are doubtful; see the notes after them.", "structure": {"cell": {"a": 4.121, "b": 6.256, "c": 12.275}, "sites": [["Ba", "2a", 0, 0, 0], ["Th", "4j", 0.5, 0, 0.2804], ["Np", "2c", 0.5, 0.5, 0], ["N", "2d", 0.5, 0, 0.5], ["N", "8l", 0, 0.229, 0.3516]], "relaxed_in": "r²SCAN", "starting_structure": "a calculated one from the Alexandria database"}, "values": {"sites": {"Ba": {"Vzz_1e21_V_per_m2": 6.71, "asymmetry": 0.83, "isotope": "137Ba", "quadrupole_coupling_size_MHz": 38.3, "highest_NQR_line_MHz": 21.2}, "Th": {"Vzz_1e21_V_per_m2": 18.7, "asymmetry": 0.97, "isotope": "229Th", "quadrupole_coupling_size_MHz": 1404, "highest_NQR_line_MHz": 373}, "Np": {"Vzz_1e21_V_per_m2": null}, "N1": {"Vzz_1e21_V_per_m2": -0.86, "asymmetry": 0.76, "Vzz_axis": "along a (towards a neighbouring Np)", "isotope": "14N", "quadrupole_coupling_size_MHz": 0.425, "highest_NQR_line_MHz": 0.4}, "N2": {"Vzz_1e21_V_per_m2": -2.81, "asymmetry": 0.06, "Vzz_axis": "along its bonds to Np and Th", "isotope": "14N", "quadrupole_coupling_size_MHz": 1.39, "highest_NQR_line_MHz": 1.06}}}, "ground_state": {"method": "r²SCAN", "program": "dft", "energy_above_hull_meV_per_atom": 22, "magnetic_order": "antiferromagnetic"}, "notes_on_the_results": {"notes": ["In 10²¹ V/m², Vzz comes out as −69.7 (asymmetry 0.20) at Np. That isn't given as a value, since the f shell may be partly filled, and this calculation can't be relied on for which of its orbitals are filled.", "By Löwdin's projections, N1's p orbital along the axis of Vzz holds 1.24 electrons, and the two across it 1.34 each on average; N2's p orbital along the axis of Vzz holds 1.37 electrons, and the two across it 1.35 each on average. These counts move charge from anions to cations, so they compare only between sites with like neighbours, and to about 0.03 electron. In our tests an imbalance of under 0.2 electron followed the gradient poorly.", "Where the asymmetry is near 1, Vzz's sign and axis say little."]}, "run_times": {"this_property": ["r²SCAN single point with electric field gradients (18 atoms, 180 k-points, spin-polarised): 47 s on 16 vCPUs (Intel Xeon).", "r²SCAN single point (18 atoms, 180 k-points, spin-polarised): 54 s on 16 vCPUs (Intel Xeon).", "Together these used 27 vCPU-minutes."]}}